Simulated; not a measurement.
{"formula": "NbCoIrGa", "space_group": "I-4m2", "property": "relaxed structure and formation energy", "method": {"name": "r²SCAN", "program": "dft", "known_error": "On alloys and other crystals with few anions or none in our tests, it missed measured formation enthalpies by 0.05 eV per atom and volumes by 1.5% on average. Its competing phases and elements may have used any of our builds. Put on one zero, their energies agreed within 0.13 meV per atom in nine of ten, but about one magnetic run in fifty ended in another state."}, "notes": ["A learned potential took the relaxation's first steps, and DFT finished it. No distortion of lower symmetry was looked for, except any that an order of spins or orbitals brings, so the crystal may be unstable against one.", "The values with spin–orbit coupling rest on a further run, with no atom moved. All the others leave it out.", "The hull is built from a list of measured and predicted phases of these elements, in the same method. Most of those were relaxed by a learned potential and then loosely by DFT, which in a few left the potential's cell as it was.", "In our tests the cohesive energies of 22 transition metals missed by 0.4 eV per atom on average, and a compound carries its elements' errors in proportion.", "The states at the Fermi level are averaged over about 0.1 eV.", "Our list of phases has no other structure of this formula, so none was compared.", "r²SCAN puts the magnetic metals Cr, Fe and Co too low in energy beside many of their compounds, so one that has been made can seem unstable, most of all where that element is among its competing phases. In our tests, the formation energies of CoSb, Co₂P, Zr₂Co, HfCo₂, FeGe, FeSi and Cr₃Si lay about 0.1 to 0.2 eV per atom above measured ones, but those of Pt's alloys with Cr or Fe (CrPt₃, FePt, FePt₃ and Fe₃Pt) lay about as far below."], "values": {"formation_energy_eV_per_atom": -0.411, "energy_above_hull_meV_per_atom": 80, "cohesive_energy_eV_per_atom": 5.69, "band_gap_eV": 0.0, "states_at_fermi_level_per_eV_per_atom": 0.24, "unenhanced_sommerfeld_coefficient_mJ_per_K2_per_mol_of_atoms": 0.58, "density_g_per_cm3": 12.29, "volume_Å3_per_atom": 13.98, "magnetic_order": "none", "list_of_orders": [{"order": "no moments", "energy_meV_per_magnetic_atom": 0}, {"order": "spins opposed in none of the Co–Co pairs at 3.93 Å and all at 4.56 Å (0.5 μB on Co)", "energy_meV_per_magnetic_atom": 1.0}], "formation_energy_with_spin_orbit_eV_per_atom": -0.407, "band_gap_with_spin_orbit_eV": 0.0, "states_at_fermi_level_with_spin_orbit_per_eV_per_atom": 0.24, "dimensions_of_bonding": 3, "is_polar": false, "nearest_neighbours_Å": {"Co–Ga": 2.67, "Nb–Co": 2.67, "Nb–Ir": 2.67}, "neighbours": {"Nb": "4 Co at 2.67 Å, 4 Ir at 2.67 Å and 4 Ga at 2.78 Å [cuboctahedron]", "Co": "4 Nb at 2.67 Å, 4 Ga at 2.67 Å and 4 Ir at 2.78 Å [cuboctahedron]", "Ir": "4 Nb at 2.67 Å, 4 Ga at 2.67 Å and 4 Co at 2.78 Å [cuboctahedron]", "Ga": "4 Co at 2.67 Å, 4 Ir at 2.67 Å and 4 Nb at 2.78 Å [cuboctahedron]"}, "shortest_distances_of_other_pairs_Å": {"Nb–Nb": 3.93, "Co–Co": 3.93, "Ir–Ir": 3.93, "Ga–Ga": 3.93}, "lowest_mixture_of_other_formulas": [{"formula": "Co2NbGa", "space_group": "Fm-3m", "share_of_atoms": 0.5, "formation_energy_eV_per_atom": -0.344, "structure_is_from": "the Materials Project"}, {"formula": "NbIrGa", "space_group": "P-62m", "share_of_atoms": 0.231, "formation_energy_eV_per_atom": -0.635, "structure_is_from": "OQMD"}, {"formula": "NbIr3", "space_group": "P6_3/mmc", "share_of_atoms": 0.192, "formation_energy_eV_per_atom": -0.687, "structure_is_by_analogy": true}, {"formula": "Ir3Ga5", "space_group": "P-4n2", "share_of_atoms": 0.077, "formation_energy_eV_per_atom": -0.517, "structure_is_from": "the Materials Project"}], "energy_above_that_mixture_meV_per_atom": 80}, "structure": {"cell": {"a": 3.934, "c": 7.225}, "sites": [["Nb", "2a", 0, 0, 0], ["Co", "2c", 0, 0.5, 0.25], ["Ir", "2d", 0, 0.5, 0.75], ["Ga", "2b", 0, 0, 0.5]], "relaxed_in": "r²SCAN", "before_relaxation": {"source": "a calculated one from the Alexandria database", "space_group": "I-4m2", "cell": {"a": 3.962, "c": 7.318}, "sites": [["Nb", "2a", 0, 0, 0], ["Co", "2c", 0, 0.5, 0.25], ["Ir", "2d", 0, 0.5, 0.75], ["Ga", "2b", 0, 0, 0.5]]}}, "notes_on_the_results": {"notes": ["The formation energy is relative to bcc Nb, ferromagnetic fcc Co (lower in r²SCAN than its usual form), fcc Ir and α-Ga.", "The NbIr₃ in the mixture lies 9 meV per atom below a measured form, which is in space group Pm-3m (COD 1538111).", "This is the lowest state found from six collinear starts. The list's distances and energies, per Co, are from rougher runs with fewer k-points, on the structure relaxed from parallel spins.", "It has no gap, as the valence and conduction bands overlap, by at least 0.54 eV.", "With spin–orbit coupling it has no gap, as the valence and conduction bands overlap by at least 0.55 eV. Without it there is none, as they overlap by at least 0.54 eV. The two overlaps come from different k-points, so a change in them needn't all be the coupling's."]}, "run_times": {"relaxation_and_ground_state": ["The learned potential PET-OMat, first guess at the structure, which DFT may not use (4 atoms): 12 s on 4 vCPUs (AMD EPYC).", "r²SCAN single point, 9 runs: from 8 s (4 atoms, 864 k-points, light settings) to 40 s (8 atoms, 432 k-points, spin-polarised, light settings) on 4 vCPUs (AMD EPYC), summing to 2.6 min.", "r²SCAN single point (8 atoms, 500 k-points, spin-polarised, light settings): 32 s on 16 vCPUs (AMD EPYC).", "r²SCAN relaxation (4 atoms, 800 k-points, 5 steps): 13 s on 4 vCPUs (AMD EPYC).", "r²SCAN relaxation, 3 runs: from 13 s (4 atoms, 3,888 k-points, 4 steps) to 23 s (8 atoms, 384 k-points, spin-polarised, 3 steps) on 16 vCPUs (AMD EPYC), summing to 55 s.", "r²SCAN single point with band energies, 3 runs (4 atoms, 800 k-points): from 8 s (bands at 40 k-points) to 16 s (bands at 301 k-points) on 4 vCPUs (AMD EPYC), summing to 35 s.", "r²SCAN single point with band energies (4 atoms, 800 k-points, bands at 1,196 k-points): 12 s on 16 vCPUs (AMD EPYC).", "r²SCAN single point with density of states (4 atoms, 15×15×15 k-mesh): 23 s on 4 vCPUs (AMD EPYC).", "r²SCAN+SOC single point with density of states (4 atoms, 15×15×15 k-mesh): 24 s on 16 vCPUs (AMD EPYC).", "r²SCAN+SOC single point with band energies (4 atoms, 15×15×15 k-mesh, bands at 10 k-points): 19 s on 16 vCPUs (AMD EPYC).", "Together these used 54 vCPU-minutes."]}}